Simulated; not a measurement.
{"formula": "Y2FeSi4", "space_group": "Amm2", "property": "relaxed structure and formation energy", "method": {"name": "r²SCAN", "program": "dft", "known_error": "On magnetic metals in our tests, it missed measured formation enthalpies by 0.08 eV per atom and volumes by 2% on average. Its competing phases and elements may have used any of our builds. Put on one zero, their energies agreed within 0.13 meV per atom in nine of ten, but about one magnetic run in fifty ended in another state."}, "notes": ["A learned potential took the relaxation's first steps, and DFT finished it. No distortion of lower symmetry was looked for, except any that an order of spins or orbitals brings, so the crystal may be unstable against one.", "The hull is built from a list of measured and predicted phases of these elements, in the same method. Most of those were relaxed by a learned potential and then loosely by DFT, which in a few left the potential's cell as it was.", "In our tests the cohesive energies of 22 transition metals missed by 0.4 eV per atom on average, and a compound carries its elements' errors in proportion.", "The states at the Fermi level are averaged over about 0.1 eV.", "A label such as Y1 counts that element's sites, in the structure's order.", "The formation energy is relative to hcp Y (ferromagnetic in r²SCAN, unlike the real metal; the moments lower that metal by about 40 meV per Y atom), ferromagnetic bcc Fe and diamond Si.", "Our list of phases has no other structure of this formula, so none was compared.", "r²SCAN puts the magnetic metals Cr, Fe and Co too low in energy beside many of their compounds, so one that has been made can seem unstable, most of all where that element is among its competing phases. In our tests, the formation energies of CoSb, Co₂P, Zr₂Co, HfCo₂, FeGe, FeSi and Cr₃Si lay about 0.1 to 0.2 eV per atom above measured ones, but those of Pt's alloys with Cr or Fe (CrPt₃, FePt, FePt₃ and Fe₃Pt) lay about as far below.", "r²SCAN can give a metal moments that are too large, or that the real one lacks, and can choose the wrong order."], "structure": {"cell": {"a": 3.947, "b": 4.1, "c": 15.674}, "sites": [["Y", "2a", 0, 0, 0], ["Y", "2b", 0.5, 0, 0.2084], ["Fe", "2a", 0, 0, 0.7963], ["Si", "2a", 0, 0, 0.358], ["Si", "2a", 0, 0, 0.6502], ["Si", "2b", 0.5, 0, 0.5561], ["Si", "2b", 0.5, 0, 0.8613]], "relaxed_in": "r²SCAN", "before_relaxation": {"source": "a calculated one from the Alexandria database", "space_group": "Amm2", "cell": {"a": 3.996, "b": 4.112, "c": 15.177}, "sites": [["Y", "2a", 0, 0, 0], ["Y", "2b", 0.5, 0, 0.2029], ["Fe", "2a", 0, 0, 0.7966], ["Si", "2a", 0, 0, 0.3582], ["Si", "2a", 0, 0, 0.6469], ["Si", "2b", 0.5, 0, 0.5422], ["Si", "2b", 0.5, 0, 0.8584]]}}, "values": {"formation_energy_eV_per_atom": -0.57, "energy_above_hull_meV_per_atom": 71, "cohesive_energy_eV_per_atom": 5.08, "band_gap_eV": 0.0, "states_at_fermi_level_per_eV_per_atom": 0.42, "unenhanced_sommerfeld_coefficient_mJ_per_K2_per_mol_of_atoms": 0.98, "density_g_per_cm3": 4.53, "volume_Å3_per_atom": 18.12, "magnetic_order": "antiferromagnetic", "kind_of_order_is_decided_in_this_method": true, "net_moment_μB_per_formula_unit": 0.0, "dimensions_of_bonding": 3, "is_polar": true, "nearest_neighbours_Å": {"Fe–Si": 2.22, "Si–Si": 2.46, "Y–Si": 2.94}, "neighbours": {"Y1": "10 Si at 2.94 to 3.12 Å and 1 Fe at 3.19 Å", "Y2": "10 Si (4 at 2.99, 2 at 3.07 and 4 at 3.15 Å) and 4 Fe at 3.16 Å", "Fe": "5 Si (2 at 2.22, 2 at 2.27 and 1 at 2.29 Å) and 5 Y (4 at 3.16 and 1 at 3.19 Å)", "Si1 and Si4": "2 Fe at 2.22 to 2.27 Å (125 to 129° apart), 4 Si at 2.85 Å and 4 Y at 2.94 to 3.15 Å", "Si2": "1 Fe at 2.29 Å, 2 Si at 2.46 Å and 6 Y (4 at 2.99 and 2 at 3.12 Å)", "Si3": "2 Si at 2.46 Å (106° apart) and 6 Y (4 at 2.98 and 2 at 3.15 Å)"}, "shortest_distances_of_other_pairs_Å": {"Y–Y": 3.82, "Fe–Fe": 3.95}, "lowest_mixture_of_other_formulas": [{"formula": "Y3Si5", "space_group": "P-62c", "share_of_atoms": 0.457, "formation_energy_eV_per_atom": -0.725, "structure_is_from": "our own calculations"}, {"formula": "YFeSi2", "space_group": "P2_1/m", "share_of_atoms": 0.457, "formation_energy_eV_per_atom": -0.625, "structure_is_by_analogy": true}, {"formula": "FeSi2", "space_group": "Cmce", "share_of_atoms": 0.086, "formation_energy_eV_per_atom": -0.284, "structure_is_from": "the Materials Project"}], "energy_above_that_mixture_meV_per_atom": 71}, "run_times": {"relaxation_and_ground_state": ["The learned potential PET-OMat, first guess at the structure, which DFT may not use (7 atoms): 10 s on 4 vCPUs (AMD EPYC).", "r²SCAN single point, 7 runs (7 atoms): from 11 s (384 k-points, light settings) to 25 s (480 k-points, spin-polarised, light settings) on 4 vCPUs (AMD EPYC), summing to 2.2 min.", "r²SCAN single point, 17 runs (spin-polarised): from 11 s (14 atoms, 192 k-points, light settings) to 2.0 min (28 atoms, 192 k-points) on 16 vCPUs (AMD EPYC), summing to 8.4 min.", "r²SCAN relaxation, 7 runs (spin-polarised): from 17 s (7 atoms, 280 k-points, 8 steps) to 80 s (28 atoms, 80 k-points, 6 steps) on 16 vCPUs (AMD EPYC), summing to 4.2 min.", "r²SCAN single point with band energies (14 atoms, 384 k-points, bands at 193 k-points, spin-polarised): 65 s on 16 vCPUs (AMD EPYC).", "Together these used 3.8 vCPU-hours."]}}